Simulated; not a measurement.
{"formula": "V3Mn2Fe", "space_group": "P4/mmm", "property": "magnetocrystalline anisotropy and orbital moments", "method": {"name": "r²SCAN with spin–orbit coupling, in the projected form, by second variation, summed by tetrahedra", "program": "dft", "known_error": "On 20 ferromagnetic metals in our tests, given their measured structures and orders, it had the measured easy direction for 16 and the anisotropy constant within a factor of two for 10, but another order can reverse its sign. r²SCAN has no unique form for spins that can tilt. On 60 random magnets with small cells, in the DFT code but with smearing, older PAW data and coarser k-meshes, the spin–orbit part in its multicollinear form, which we trust less, differed from the projected form's by a median of 21%, and had the other sign for 6. In the projected form, second variation came within 10% of self-consistent runs for 56 of the 58 of those that had both."}, "notes": ["In the calculated order, spins are opposed in all of the Fe–V2 pairs at 2.57 Å and in all of the Mn–V1 pairs at 2.58 Å. An element's sites are numbered as they come in the structure. The real crystal's pattern can be another.", "The anisotropy is for 0 K, and includes the dipolar energy. We haven't tested the orbital moments against measurements.", "The remaining notes are on the crystal's structure and ground state.", "r²SCAN puts the magnetic metals Cr, Fe and Co too low in energy beside many of their compounds, so one that has been made can seem unstable, most of all where that element is among its competing phases.", "r²SCAN can give a metal moments that are too large, or that the real one lacks, and can choose the wrong order.", "r²SCAN's large moments on V made several metals' volumes over 5% too large in our tests."], "structure": {"cell": {"a": 2.977, "c": 8.978}, "sites": [["V", "1a", 0, 0, 0], ["V", "2g", 0, 0, 0.3364], ["Mn", "2h", 0.5, 0.5, 0.1661], ["Fe", "1d", 0.5, 0.5, 0.5]], "relaxed_in": "r²SCAN", "starting_structure": "a calculated one from the Alexandria database"}, "values": {"anisotropy_constant_MJ_per_m3": 0.096, "anisotropy_energy_meV_per_magnetic_atom": 0.0079, "easy_axis": "c", "direction_is_clear_of_the_k_point_error": true, "spin_magnetisation_T": 0.17, "orbital_moments_μB": {"spins along c": {"V1": -0.024, "V2": -0.028, "Mn": 0.01, "Fe": 0.042}, "spins along a": {"V1": -0.024, "V2": -0.027, "Mn": 0.011, "Fe": 0.041}}}, "ground_state": {"method": "r²SCAN", "program": "dft", "energy_above_hull_meV_per_atom": 9, "magnetic_order": "ferrimagnetic"}, "notes_on_the_results": {"notes": ["Spin–orbit coupling is added to the collinear state by second variation. In r²SCAN the spin moments within atomic spheres are V1 −2.03, V2 −1.88, Mn 2.85, Fe 2.61 μB. The magnetic atoms are taken to be those of V1, V2, Mn and Fe.", "The easy axis is c. Spins at right angles to it, along a, cost 0.0079 meV per magnetic atom more, so K = 0.096 MJ/m³, to within about 0.008 from the k-points and how they are summed.", "In meV per magnetic atom, the energy along a less that along c is made of +0.0092 from spin–orbit coupling in second variation with smearing, +0.0004 from removing the smearing and −0.0016 from the dipolar fields between the atoms (without a sample's shape). Half the change in each element's spin–orbit energy is V +0.0010, Mn +0.0003, Fe +0.0077. That splits what two elements cause together equally between them, and would add up to the first part if second order were exact.", "Orbital moments are means over a site's atoms, projected on orthogonalised (Löwdin) atomic orbitals, in second variation, and positive where parallel to the atom's spin.", "The anisotropy field 2|K|/M would be 1.44 T and the hardness 2.08, but no field, magnetic hardness or energy product is given as a value where μ₀M is under 0.2 T.", "The dipolar part is summed over the spin density of the run without spin–orbit coupling. It leaves out each atom's field on itself, taking an atom to be all the points that lie nearest to it. With touching spheres as the atoms, it would be −0.0018 meV per magnetic atom, in place of −0.0016.", "In its projected form, r²SCAN sees the spin density only along the direction that is being tested, so a tilt of the spins away from that direction has no exchange field.", "The finest k-mesh has 3,888 points. The directions' energies are summed on it by tetrahedra, which have no smearing but converge more slowly with the k-mesh. The density, the spin and orbital moments and the elements' shares have a Gaussian smearing of 0.1 eV. The PAW data and the cutoff, of 561 eV, are the defaults of the DFT code."]}, "run_times": {"this_property": ["r²SCAN single point (6 atoms, 486 k-points, spin-polarised): 23 s on 4 vCPUs (Intel Xeon).", "NumPy and SciPy, dipolar sum over the spin density: 5 s on 4 vCPUs (Intel Xeon).", "r²SCAN single point with force-theorem magnetic anisotropy, continued from the converged state (6 atoms, 486 k-points, 3,888-point k-mesh for the non-self-consistent bands, spin-polarised): 3.1 min on 4 vCPUs (Intel Xeon).", "Together these used 14 vCPU-minutes."]}}